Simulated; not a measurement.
{"formula": "Sc3AlC", "space_group": "Pm-3m", "property": "electric field gradients and quadrupole couplings", "method": {"name": "r²SCAN", "program": "dft", "known_error": "In our tests on 74 crystals, 83 quadrupole couplings of various elements lay typically 10% from the measured ones, and within 25% four times in five, though small ones can be far off."}, "notes": ["The gradients are for atoms at rest. Vzz is the tensor's principal value of largest size. A coupling is the size of eQVzz/h, for the isotope's tabulated quadrupole moment Q (Stone, IAEA, INDC(NDS)-0833, 2021)."], "structure": {"cell": {"a": 4.502}, "sites": [["Sc", "3c", 0, 0.5, 0.5], ["Al", "1a", 0, 0, 0], ["C", "1b", 0.5, 0.5, 0.5]], "relaxed_in": "r²SCAN", "starting_structure": "a calculated one from the Materials Project"}, "values": {"sites": {"Sc": {"Vzz_1e21_V_per_m2": -10.4, "asymmetry": 0.0, "Vzz_axis": "along ⟨100⟩ (towards a neighbouring C)", "isotope": "45Sc", "quadrupole_coupling_size_MHz": 55.1, "highest_NQR_line_MHz": 11.8}, "Al": {"Vzz_1e21_V_per_m2": 0.0}, "C": {"Vzz_1e21_V_per_m2": 0.0}}}, "ground_state": {"method": "r²SCAN", "program": "dft", "energy_above_hull_meV_per_atom": 0, "magnetic_order": "none"}, "run_times": {"this_property": ["r²SCAN single point with electric field gradients, 2 runs (5 atoms): 3 s (2,048 k-points) and 5 s (4,394 k-points) on 4 vCPUs (AMD EPYC)."]}}